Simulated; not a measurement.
{"formula": "K2NaAlO3", "space_group": "Cmme", "property": "refractive index and optical absorption", "method": {"name": "r²SCAN by independent particles, moved to HSE06's gap, without excitons, local fields, phonons or spin–orbit coupling", "program": "dft", "known_error": "In our tests on 54 crystals with direct gaps over 1.2 eV, it missed the refractive index measured below the gap by 3% on average, while Abbe numbers were about a quarter too high, and absorption near the edge was often only half the measured."}, "notes": ["The remaining notes are on the crystal's structure and ground state.", "The gap in r²SCAN is typically 20 to 30% too narrow, by our tests."], "values": {"refractive_index_at_long_wavelengths": 1.6, "electronic_permittivity": 2.57, "refractive_index_at_589_nm": 1.62, "refractive_index_at_589_nm_by_polarisation": {"along a": 1.63, "along b": 1.62, "along c": 1.61}, "birefringence_at_long_wavelengths": 0.016, "birefringence_at_589_nm": 0.018, "abbe_number": 45, "onset_of_direct_absorption_at_1_per_μm_eV": 5.16, "onset_above_band_gap_eV": 0.39, "onset_of_direct_absorption_at_10_per_μm_eV": 6.08, "direct_absorption_at_589_nm_per_μm": 0, "efficiency_of_an_ideal_solar_cell_0.5_μm_thick_by_direct_absorption_percent": 0.0}, "structure": {"cell": {"a": 5.886, "b": 10.966, "c": 6.58}, "sites": [["K", "4a", 0.25, 0, 0], ["K", "4g", 0, 0.25, 0.3509], ["Na", "4b", 0.25, 0, 0.5], ["Al", "4g", 0, 0.25, 0.842], ["O", "4e", 0.25, 0.25, 0], ["O", "8m", 0, 0.115, 0.6965]], "relaxed_in": "r²SCAN", "starting_structure": "a calculated one, made by putting other elements into a structure from the Materials Project or the Crystallography Open Database and relaxing it with the learned potential PET-OMat"}, "ground_state": {"method": "r²SCAN", "program": "dft", "energy_above_hull_meV_per_atom": 0, "magnetic_order": "none"}, "notes_on_the_results": {"notes": ["Every transition is moved up by 0.94 eV, which makes the least direct gap 4.90 eV, as in HSE06. The band gap in HSE06 is 4.76 eV, and without phonons nothing is absorbed between the two.", "The transition across r²SCAN's least direct gap, at Γ, is weak: its Kane energy 2|p|²/m is 0.71 eV, as a mean over polarisations (2.1 along a, 0.00 along b and 0.00 along c). The first transition at that point whose mean Kane energy is 1 eV or more lies 0.52 eV higher.", "Some polarisation reaches 1 per μm at 4.94 eV, and at 5.45 eV all of them do, a spread of 0.51 eV. By axis, it is first reached at 4.94 eV along a, 5.45 eV along b and 5.43 eV along c.", "Up to 12 eV, the mean ε₂, smoothed by 0.1 eV, has peaks of 2.5 at 9.4 eV and 2.5 at 10.4 eV.", "The onsets share the error of HSE06's gap. In our tests on crystals other than halides to which it gave 4 to 6 eV, HSE06 missed 14 measured band gaps by 0.4 eV on average, nearly always too narrow, and 28 edges of absorption by as much, either way."]}, "run_times": {"this_property": ["HSE06 single point with band energies (14 atoms, 36 k-points, bands at 4 k-points): 11 s on 16 vCPUs (AMD EPYC).", "r²SCAN single point with independent-particle optics (14 atoms, 96 k-points, 48-point k-mesh for the optics, 93 bands, k·p interpolation between the k-points): 38 s on 4 vCPUs (AMD EPYC).", "r²SCAN single point with independent-particle optics (14 atoms, 96 k-points, 1 k-point for the optics, 26 empty bands): 12 s on 4 vCPUs (AMD EPYC).", "Together these used 6.3 vCPU-minutes."]}}